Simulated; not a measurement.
{"film": "amorphous In–Ga–Zn oxide (In:Ga:Zn = 2:1:2)", "defect": "one added H", "method": "Plane-wave PAW DFT in VASP 6.6.1, with the potentials In_d, Ga_d_GW, Zn, O and H, at 450 eV, in a periodic amorphous cell of about 72 metal atoms, made self-consistent at the one k-point (¼, ¼, ¼). Each run begins with a rough one in PBEsol, which in a charged cell gives a BRMIX warning, as it starts from neutral atoms. Every run is a single point at a structure that r²SCAN relaxed in our DFT code, in a cell that a learned potential had quenched. A defect's structure is a minimum from a search about one site. It needn't be the lowest there, nor its charge the stable one. The cell has one defect for about 100 O, and a uniform background cancels any charge. Its O are matched to the perfect film's by the least movement, which also names any vacant site, and a distance from the defect is from the nearest of that site and its H. r²SCAN and LAK are meta-GGAs, and HSE06 is a screened hybrid. A shift is a core electron's binding energy, as XPS sees it, less its element's mean in the perfect cell. An initial-state shift has no hole, and is that of the depth of r²SCAN's 1s level, for the metals too. A shift with the hole comes from the cost in total energy of taking an electron from one atom's O 1s, In 3d, Ga 2p or Zn 2p shell and out of the cell, while the valence electrons relax, without spin, and the atoms and the other core electrons are held. That cost less the 1s level's depth is set against its mean over eight O, or two atoms of that metal, drawn at random from the perfect cell, and the difference is added to the initial-state shift. A defect's cell is aligned with the perfect one on the levels of the half of the atoms that lie furthest from the defect. The atoms described are any hydroxyl's O, the nearest metal to any H on metal and, where electrons are trapped, the nearby metal or pair of metals whose spheres gain most s electrons in r²SCAN. Beside an H, those must also match the metals that hold the electrons in our DFT code. If that leaves no O or no metal, the most changed one is added, which is that within 4 Å whose 1s level the defect moves most, up or down. In, Ga and Zn count as bonded to O within 2.65, 2.35 and 2.5 Å, and to H within 2.45, 2.2 and 2.25, and H to O within 1.3.", "film's_making": "The film is modelled by 7 cubic, periodic and stoichiometric cells of 161 atoms, with no surface and no hydrogen of their own. A learned potential cooled each from a melt, at 10 K/ps from 1,900 to 700 K, at no pressure. 1 more of this film's cells was dropped for beginning to crystallise. r²SCAN relaxed the cells to zero pressure, though a cube keeps a shear stress of about 1 GPa, and aged them: it put a vacancy (neutral, and +2) or a proton at each O, or a hydride beside each metal atom, relaxed, undid that and relaxed again, and kept any form that was over 0.04 eV lower with no O–O or metal–metal bond. A wider search can still find lower ones. A sputtered or ALD film isn't made so, and its structure may differ.", "known_errors": "An initial-state shift can have the wrong sign beside a defect: in our first 450 or so defects, r²SCAN's hole added 0.4 to 1.0 eV at a hydroxyl, and took 0.3 to 1.0 eV from a metal with trapped electrons, 0.2 ± 0.1 from a hydride's metal and 0.1 ± 0.2 from an O beside a vacancy. Beside a charged defect that was alone, with no free carriers, the shifts would be roughly 0.2 eV higher for each positive charge and lower for each negative one, which can be 100% of them, and that isn't added. The few drawn atoms leave the zero of the shifts with a hole unsure by about 0.04 eV, or 8% of a shift of 0.5 eV. In five defects' cells, a cutoff of 600 eV or four k-points moved r²SCAN's shifts by at most 0.01 eV, or 2% of their mean size. Between gases, such shifts were within about 5% of those of PySCF with all electrons, though each metal had only two or three gases. No larger cell was tried, and no second code has repeated a film.", "lab_check": "Against hydroxyls' measured O 1s shifts in eight crystalline hydroxides and oxyhydroxides, r²SCAN's were 14% (0.16 eV) off on average, mostly too small, which passes our bar of 25%. LAK's and HSE06's were 12% off. In amorphous InGaZnO₄, ZnGa₂O₄ and ZnAl₂O₄, seven separations of O 1s from a metal's line, less the same in that metal's own oxide, were 92% (0.23 eV) off in r²SCAN, which misses that bar, though the sources themselves scatter by 0.1 to 0.3 eV. The shifts of metal–metal bonds in GaSe and InSe had the right sign and were 33% too small, but are too few for a test. No shift at a vacancy or a hydride was checked.", "series": "XPS shifts: added H atoms in amorphous In–Ga–Zn oxide (In:Ga:Zn = 2:1:2)", "cell": {"name": "cell 4, site 157", "atoms_with_no_defect": "In28 Ga14 Zn28 O91", "side_Å": 12.72, "film's_density_g/cm³": 6.03}, "charge": "−1", "hydrogen_is": "a hydroxyl", "atoms_within_4_Å_of_the_defect_or_described_below,_by_their_numbers_in_this_cell,_xyz_in_Å": "H 161: 0.00 0.00 0.00; O 119: 0.69 -0.71 -0.13; O 157: -0.93 1.27 0.32; Zn 50: 1.85 0.03 -1.50; Ga 29: -0.50 1.29 2.07; O 149: 0.43 -0.27 2.48; Ga 32: 2.01 -0.58 1.55; O 134: 1.38 1.93 -1.25; In 8: -0.22 -2.46 -1.22; Ga 35: -0.42 2.50 -1.10; O 73: -1.75 -1.19 -1.80; In 21: -2.74 0.24 -0.54; O 133: -2.54 -0.90 1.22; Zn 53: -1.10 -1.72 2.23; O 106: -1.84 1.62 -2.03; O 82: 3.22 -0.09 0.21; O 85: -0.60 -3.13 0.76; O 124: -1.98 0.93 3.09; O 147: 2.39 -2.44 1.64; In 14: -1.49 -0.04 -3.52; O 94: 0.40 0.71 -3.74; In 16: 2.36 -2.86 -2.55", "about_this_form": ["This form is a minimum in r²SCAN, but not in HSE06. Relaxing it in HSE06 in our DFT code led to another structure, with a move of 0.6 Å. All values here, HSE06's included, are at r²SCAN's structure.", "In r²SCAN this form's highest filled level lies over the conduction edge or within 0.3 eV of it, so in a larger cell the band may take its electrons.", "Its H is bonded as at charge +1, and metals nearby trap the two further electrons. Except in Ga-rich films with no In, such forms nearly always lie over their site's form at +1 in HSE06, even with the Fermi level at the conduction edge.", "The film doesn't go back once this defect is undone, so its changes include a lasting rearrangement."], "atoms": [{"line": "O 1s of atom 119", "is": "a hydroxyl's O", "neighbours_(and_how_many_O_each_metal_has)": "Zn at 1.94 Å (4 O), Ga at 2.14 Å (5 O), In at 2.25 Å (4 O); H at 1.001 Å", "from_the_defect_Å": 1.0, "in_the_perfect_film": "Zn at 1.94 Å (4 O), In at 2.14 Å (6 O), In at 2.19 Å (6 O), Zn at 2.33 Å (4 O)", "moved_from_there_Å": 1.79, "initial-state_shift_in_r²SCAN_eV": 0.26, "of_which_the_change_from_the_perfect_film_eV": 0.33, "shift_with_the_hole_eV": {"r²SCAN": 0.79, "LAK": 0.86, "HSE06": 0.74}}, {"line": "In 3d of atom 16", "is": "a metal with a share of the trapped electrons", "neighbours": "O at 2.13, 2.13, 2.27, 2.48 and 2.59 Å; nearest metal Zn at 2.86 Å", "from_the_defect_Å": 4.5, "in_the_perfect_film": "O at 2.11, 2.13, 2.14, 2.23, 2.28 and 2.35 Å; nearest metal Zn at 2.81 Å", "moved_from_there_Å": 0.2, "s_electrons_gained_in_r²SCAN": 0.12, "initial-state_shift_in_r²SCAN_eV": 0.07, "of_which_the_change_from_the_perfect_film_eV": 0.2, "shift_with_the_hole_eV": {"r²SCAN": -0.52, "LAK": -0.52, "HSE06": -0.62}}, {"line": "In 3d of atom 8", "is": "a metal with a share of the trapped electrons", "neighbours": "O at 2.08, 2.12, 2.25 and 2.31 Å; nearest metal In at 2.93 Å", "from_the_defect_Å": 2.76, "in_the_perfect_film": "O at 2.01, 2.06, 2.19, 2.24, 2.39 and 2.48 Å; nearest metal Zn at 3.10 Å", "moved_from_there_Å": 0.89, "s_electrons_gained_in_r²SCAN": 0.11, "initial-state_shift_in_r²SCAN_eV": 0.17, "of_which_the_change_from_the_perfect_film_eV": 0.2, "shift_with_the_hole_eV": {"r²SCAN": -0.38, "LAK": -0.41, "HSE06": -0.45}}], "other_atoms_within_4_Å": {"columns": "the atom (and its neighbours), its distance from the defect in Å, its initial-state shift in r²SCAN, and the change in that from the perfect film, in eV", "rows": ["O 157 (InGa2) 1.61 -0.22 0.27", "Zn 50 (4 O) 2.38 0.33 0.10", "Ga 29 (4 O) 2.49 -0.17 0.09", "O 149 (Ga2Zn2) 2.53 0.44 0.04", "Ga 32 (5 O) 2.60 0.26 -0.01", "O 134 (In2GaZn) 2.68 -0.27 -0.11", "Ga 35 (5 O) 2.77 -0.21 0.13", "O 73 (In3) 2.78 -0.42 0.15", "In 21 (6 O) 2.80 -0.20 0.19", "O 133 (In2GaZn, was In3Zn) 2.96 -0.31 0.01", "Zn 53 (5 O) 3.02 0.18 0.07", "O 106 (In2Ga2) 3.18 -0.30 0.18", "O 82 (InGaZn2) 3.23 -0.01 -0.25", "O 85 (InZn3) 3.28 0.11 0.25", "O 124 (Ga2Zn) 3.78 -0.19 -0.30", "O 147 (InGaZn2) 3.79 0.17 0.14", "In 14 (5 O) 3.82 -0.13 0.19", "O 94 (In3) 3.83 -0.38 -0.02"]}, "initial-state_shifts_in_r²SCAN_of_the_cell's_90_O_other_than_a_hydroxyl's": {"mean_change_from_the_perfect_film_of_the_11_within_4_Å_eV": 0.03, "greatest_eV": {"here": 0.92, "at_the_same_sites_in_the_perfect_film": 0.85}, "number_over_+0.8_eV": {"here": 1, "at_the_same_sites_in_the_perfect_film": 3}}, "rough_addition_to_the_shifts_beside_the_defect_if_it_were_alone,_with_no_background_or_free_carriers,_as_a_point_charge_in_the_film's_calculated_static_permittivity_eV": -0.21, "mean_seconds_for_one_hole_on_16_vCPUs,_with_the_last_two_starting_from_r²SCAN's_orbitals": {"the start in PBEsol": 218, "r²SCAN": 380, "LAK": 451, "HSE06": 2437}, "run_times": ["r²SCAN ground state, with core levels and field gradients, in VASP, 2 runs (161 to 162 atoms): 668 to 863 s each on 16 vCPUs (AMD EPYC, Intel Xeon).", "single points with a core hole in r²SCAN, then LAK, then HSE06, in VASP, 3 runs (162 atoms): 3,400 to 3,651 s each on 16 vCPUs (AMD EPYC, Intel Xeon).", "LAK ground state, with core levels and field gradients, in VASP (162 atoms): 714 s on 16 vCPUs (Intel Xeon).", "HSE06 ground state, with core levels and field gradients, in VASP (162 atoms): 3,165 s on 16 vCPUs (AMD EPYC)."]}